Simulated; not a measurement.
{"formula": "Li2DyYS4", "space_group": "P2/m", "property": "Bader charges", "method": {"name": "r²SCAN, with Bader's analysis of the density", "program": "our DFT code", "known_error": "In our tests on ten compounds of lanthanides with 4f in the core, our DFT code's charge on the lanthanide was 0.03 to 0.08 e higher than VASP's, and no other element's differed by more."}, "notes": ["A Bader charge is not an oxidation state: in a salt it's usually smaller, and in an alloy it also counts how the atoms share the space.", "Our own script averages the atoms' charges, and gives any maximum of the density on a bond between two like atoms of a non-metal or metalloid to those atoms.", "The remaining notes are on the crystal's structure and ground state.", "Dy is calculated as trivalent, with its 4f electrons held in the core, so their moment and levels are left out. Its PAW file is pslibrary's, regenerated with an added f projector that was set by agreement with VASP.", "The gap in r²SCAN is usually too narrow, but the 4f levels that are left out, above all Pr's and Tb's, can really lie inside a wide gap, and make the real one narrower still."], "structure": {"cell": {"a": 6.571, "b": 3.906, "c": 6.765, "beta": 110.06}, "sites": [["Li", "1a", 0, 0, 0], ["Li", "1f", 0, 0.5, 0.5], ["Dy", "1e", 0.5, 0.5, 0], ["Y", "1g", 0.5, 0, 0.5], ["S", "2m", 0.2505, 0, 0.7505], ["S", "2n", 0.2503, 0.5, 0.2498]], "relaxed_in": "r²SCAN", "starting_structure": "a calculated one from the Alexandria database"}, "values": {"mean_charges_e": {"Li": 0.91, "Dy": 1.95, "Y": 2.02, "S": -1.45}, "mean_basin_volumes_Å3": {"Li": 3.9, "Dy": 15.3, "Y": 14.1, "S": 31.5}}, "ground_state": {"method": "r²SCAN", "program": "our DFT code", "energy_above_hull_meV_per_atom": 0, "magnetic_order_without_4f_moments": "none"}, "run_times": {"this_property": ["Our DFT code, r²SCAN single point with Bader charges (8 atoms, 240 k-points): 15 s on 4 vCPUs (Intel Xeon)."]}}